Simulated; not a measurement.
{"formula": "CaY2ScSe4", "space_group": "P2/m", "property": "relaxed structure and formation energy", "method": {"name": "r²SCAN", "program": "dft", "known_error": "On compounds other than oxides and halides in our tests, it missed measured formation enthalpies by 0.06 eV per atom and volumes by 1.6% on average. Its competing phases and elements may have used any of our builds. Put on one zero, their energies agreed within 0.13 meV per atom in nine of ten, but about one magnetic run in fifty ended in another state."}, "notes": ["A learned potential took the relaxation's first steps, and DFT finished it. No distortion of lower symmetry was looked for, except any that an order of spins or orbitals brings, so the crystal may be unstable against one.", "The hull is built from a list of measured and predicted phases of these elements, in the same method. Most of those were relaxed by a learned potential and then loosely by DFT, which in a few left the potential's cell as it was.", "In our tests the cohesive energies of 22 transition metals missed by 0.4 eV per atom on average, and a compound carries its elements' errors in proportion.", "The states at the Fermi level are averaged over about 0.1 eV.", "A label such as Y1 counts that element's sites, in the structure's order.", "Our list of phases has no other structure of this formula, so none was compared."], "structure": {"cell": {"a": 7.005, "b": 4.034, "c": 7.01, "beta": 109.29}, "sites": [["Ca", "1a", 0, 0, 0], ["Y", "1f", 0, 0.5, 0.5], ["Y", "1g", 0.5, 0, 0.5], ["Sc", "1e", 0.5, 0.5, 0], ["Se", "2m", 0.2597, 0, 0.7596], ["Se", "2n", 0.2556, 0.5, 0.2461]], "relaxed_in": "r²SCAN", "before_relaxation": {"source": "a calculated one from the Alexandria database", "space_group": "P2/m", "cell": {"a": 7.029, "b": 4.042, "c": 7.04, "beta": 109.15}, "sites": [["Ca", "1a", 0, 0, 0], ["Y", "1f", 0, 0.5, 0.5], ["Y", "1g", 0.5, 0, 0.5], ["Sc", "1e", 0.5, 0.5, 0], ["Se", "2m", 0.2599, 0, 0.7601], ["Se", "2n", 0.2557, 0.5, 0.2459]]}}, "values": {"formation_energy_eV_per_atom": -2.006, "energy_above_hull_meV_per_atom": 41, "cohesive_energy_eV_per_atom": 5.06, "band_gap_eV": 0.0, "states_at_fermi_level_per_eV_per_atom": 0.49, "unenhanced_sommerfeld_coefficient_mJ_per_K2_per_mol_of_atoms": 1.14, "density_g_per_cm3": 5.14, "volume_Å3_per_atom": 23.37, "magnetic_order": "none", "dimensions_of_bonding": 3, "is_polar": false, "nearest_neighbours_Å": {"Sc–Se": 2.8, "Ca–Se": 2.86, "Y–Se": 2.86}, "neighbours": {"Ca": "6 Se (2 at 2.86 and 4 at 2.87 Å) [CaSe₆ octahedron]", "Y1": "6 Se (2 at 2.91 and 4 at 2.92 Å) [YSe₆ octahedron]", "Y2": "6 Se at 2.86 Å [YSe₆ octahedron]", "Sc": "6 Se at 2.80 Å [ScSe₆ octahedron]", "Se1": "2 Sc at 2.80 Å, 3 Y (1 at 2.86 and 2 at 2.92 Å) and 1 Ca at 2.86 Å", "Se2": "1 Sc at 2.80 Å, 3 Y (2 at 2.86 and 1 at 2.91 Å) and 2 Ca at 2.87 Å"}, "lowest_mixture_of_other_formulas": [{"formula": "CaY2Se3", "space_group": "P-3m1", "share_of_atoms": 0.75, "formation_energy_eV_per_atom": -2.117, "structure_is_from": "OQMD"}, {"formula": "ScSe", "space_group": "P6_3/mmc", "share_of_atoms": 0.25, "formation_energy_eV_per_atom": -1.836, "structure_is_by_analogy": true}], "energy_above_that_mixture_meV_per_atom": 41}, "notes_on_the_results": {"notes": ["Through its 6 Se, Ca shares edges with 2 Ca, 6 Y and 4 Sc, and corners with 6 Y. Through its 6 Se, Y1 shares edges with 4 Ca, 6 Y and 2 Sc, and corners with 6 Sc. Through its 6 Se, Y2 shares edges with 2 Ca, 6 Y and 4 Sc, and corners with 6 Ca. Through its 6 Se, Sc shares edges with 4 Ca, 6 Y and 2 Sc, and corners with 6 Y.", "The formation energy is relative to fcc Ca, hcp Y (ferromagnetic in r²SCAN, unlike the real metal; the moments lower that metal by about 40 meV per Y atom), hcp Sc (ferromagnetic in r²SCAN, unlike the real metal; the moments lower that metal by about 40 meV per Sc atom) and trigonal Se.", "The ScSe in the mixture lies 33 meV per atom below a measured form, which is in space group Fm-3m (COD 1537916).", "No lower state came from starting with parallel or opposed spins. The first, coarse run had moments, which died in the relaxation."]}, "run_times": {"relaxation_and_ground_state": ["The learned potential PET-MAD, first guess at the structure, which DFT may not use (8 atoms): 9 s on 4 vCPUs (AMD EPYC).", "r²SCAN single point, 9 runs (8 atoms): from 11 s (168 k-points, light settings) to 22 s (168 k-points, spin-polarised, light settings) on 4 vCPUs (AMD EPYC), summing to 2.4 min.", "r²SCAN single point, 5 runs: from 9 s (8 atoms, 432 k-points) to 17 s (16 atoms, 100 k-points, spin-polarised, light settings) on 16 vCPUs (AMD EPYC), summing to 76 s.", "r²SCAN relaxation, 3 runs (8 atoms, 4 steps): from 15 s (432 k-points) to 19 s (224 k-points, spin-polarised) on 16 vCPUs (AMD EPYC), summing to 50 s.", "r²SCAN single point with band energies (8 atoms, 240 k-points, bands at 298 k-points): 12 s on 16 vCPUs (AMD EPYC).", "Together these used 47 vCPU-minutes."]}}